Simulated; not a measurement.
{"formula": "BaMgPt", "space_group": "Pnma", "property": "orbital make-up of the electronic states", "method": {"name": "r²SCAN, with Löwdin's projections of the states", "program": "our DFT code", "known_error": "In our tests on 61 crystals, our DFT code and VASP agreed within 0.05 eV on a centre and 1 point on a share nine times in ten, but another choice of orbitals often changes a share by 10 to 60% of itself, and typically moves a centre by 0.1 eV, or by 0.3 for an early metal's d and 0.7 for a metal's p."}, "notes": ["Our DFT code projects the states on free atoms' orbitals, made orthogonal by Löwdin's method, and our own script averages over energy, so counts and shares are approximate.", "A shell's centre is the mean energy of the middle 80% of its filled states, over all its element's atoms, and its marks are the means around their 10% and 90% points. Its count includes its share of the bonds, so a formally empty shell has one too.", "Energies are from the Fermi level, and states are counted down to −12 eV, or −17 for Ba 5p. A shell may have gaps between its marks, so its centre is a mean and needn't be a level. Weight in a distant band can pull a mark far out, and the centre too.", "Densities of states are of both spins, and are converged to about 5%, except beside narrow peaks and in dips. Those at the Fermi level are averaged over about 0.1 eV, so beside a steep edge they take in its tail.", "The empty d shell of Ba is projected on for the shares, and not for the counts.", "The d shell of Ba is wide enough to take in part of the neighbours' states, so its weight at the Fermi level can be too high.", "These states are calculated without spin–orbit coupling, which would split Ba 5p and Pt 5d."], "caution": "Some of these results are doubtful; see the notes after them.", "structure": {"cell": {"a": 7.826, "b": 4.483, "c": 9.167}, "sites": [["Ba", "4c", 0.0306, 0.25, 0.1782], ["Mg", "4c", 0.1275, 0.25, 0.5507], ["Pt", "4c", 0.2874, 0.25, 0.8927]], "relaxed_in": "r²SCAN", "starting_structure": "a calculated one from the Open Quantum Materials Database"}, "values": {"filled_shells": {"Ba 5p": {"electrons_per_atom": 6.0, "centre_eV": -13.82, "lower_mark_eV": -14.1, "upper_mark_eV": -13.6}, "Pt 5d": {"electrons_per_atom": 9.5, "centre_eV": -2.92, "lower_mark_eV": -3.5, "upper_mark_eV": -2.5}}, "states_at_the_fermi_level_per_eV_per_atom": 0.33, "mean_states_per_eV_per_atom_in_ranges_from_the_fermi_level": {"−1.5 to 0 eV": 0.4, "−0.3 to 0 eV": 0.3, "0 to 0.3 eV": 0.41, "0 to 1.5 eV": 0.65}, "shares_at_the_fermi_level_percent": {"Ba 5d": 44, "Pt 5d": 8, "the rest": 47}, "states_at_the_fermi_level_per_eV_per_atom_of_its_element": {"Ba 5d": 0.44, "Pt 5d": 0.084}}, "ground_state": {"method": "r²SCAN", "program": "our DFT code", "energy_above_hull_meV_per_atom": 29, "magnetic_order": "none"}, "notes_on_the_results": {"notes": ["Within 1.5 eV of the Fermi level the density of states, per eV and atom and averaged over about 0.1 eV, is highest (0.93) at the upper end of that range. Within 1.5 eV of the Fermi level it is lowest (0.30) at −0.20 eV.", "The rest of the states lies in shells that aren't named, such as most elements' outer s, or in no orbital, as between the atoms. At the Fermi level it is so large that the named shells are a poor description. Most metals' empty p shells aren't projected on, so their neighbours' counts and shares take in part of that weight.", "The remaining notes are on the crystal's structure and ground state.", "The crystal lies 29 meV per atom above another structure of this formula, one from OQMD in space group P4/nmm."]}, "run_times": {"this_property": ["Our DFT code, r²SCAN single point with density of states, 2 runs (12 atoms, 160 k-points, 945-point k-mesh for the density of states): 39 to 42 s each on 16 vCPUs (AMD EPYC).", "Of these, the runs added for the analysis of the shells (methods run: r²SCAN) used 11 vCPU-minutes.", "Of these, the runs added for the analysis of the Fermi level (methods run: r²SCAN) used 10 vCPU-minutes.", "A calculation may also rest on runs that weren't added for it."]}}